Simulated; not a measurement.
{"formula": "Na2LiCoF6", "space_group": "I4/m", "property": "band gap", "method": {"name": "HSE06, without phonons or spin–orbit coupling, but for the values that name the coupling", "program": "dft", "known_error": "In our tests on eight compounds of Cr, Fe, Co or Ni without moments, HSE06's gap was always wider than the measured one, by 0.5 to 2.3 eV, about as much as it lay above plain r²SCAN's."}, "notes": ["If this gap lies between the filled and the empty d levels of Co, HSE06 may overstate it, since in pyrite it sets such levels over 1 eV farther apart than GW does (Zhang and Jiang, 2021, Front. Chem. 9, 747972).", "HSE06's band edges were sought on its k-mesh, at points where the ground state's bands lie at or near their edges, and where its own levels pointed to a narrower gap. So a place that symmetry doesn't fix is usually taken from those bands, and is only rough.", "Coordinates of k are in the reciprocal axes of the conventional cell."], "values": {"band_gap_eV": 5.27, "gap_type": "indirect", "valence_top_at": "near k = (0.5, 0.5, 0.5)", "conduction_bottom_at": "zone-boundary point k = (0, 0, 1)", "least_direct_gap_eV": 5.32, "least_direct_gap_at": "zone-boundary point k = (0.5, 0.5, 0)", "band_gap_with_spin_orbit_eV": 5.24}, "structure": {"cell": {"a": 5.256, "c": 7.614}, "sites": [["Na", "4d", 0, 0.5, 0.25], ["Li", "2a", 0, 0, 0], ["Co", "2b", 0, 0, 0.5], ["F", "4e", 0, 0, 0.2589], ["F", "8h", 0.2008, 0.3195, 0]], "relaxed_in": "r²SCAN+U (U = 2.3 eV on Co)", "starting_structure": "a calculated one from the Open Quantum Materials Database"}, "ground_state": {"method": "r²SCAN+U", "program": "dft", "energy_above_hull_meV_per_atom": 13, "band_gap_eV": 3.67, "magnetic_order": "none"}, "notes_on_the_results": {"notes": ["The gap with spin–orbit coupling is HSE06's, less the 0.03 eV that the coupling takes from the gap in r²SCAN on this structure.", "The remaining notes are on the crystal's structure and ground state.", "The crystal's relaxation began in space group Fm-3m with 10 atoms in the primitive cell, and didn't keep that symmetry."]}, "run_times": {"this_property": ["HSE06 single point with band energies (10 atoms, 48 k-points, bands at 6 k-points): 12 s on 16 vCPUs (Intel Xeon).", "r²SCAN single point, 2 runs: 14 s (20 atoms, 45 k-points) and 14 s (10 atoms, 7×7×7 k-mesh) on 4 vCPUs (Intel Xeon).", "r²SCAN single point (20 atoms, 192 k-points): 9 s on 16 vCPUs (Intel Xeon).", "r²SCAN single point with band energies, 3 runs (10 atoms, 90 k-points): from 6 s (bands at 20 k-points) to 17 s (bands at 160 k-points) on 4 vCPUs (Intel Xeon), summing to 31 s.", "r²SCAN+SOC single point with band energies (10 atoms, 90 k-points, with a search for the band edges over many further k-points): 9 s on 16 vCPUs (Intel Xeon).", "Together these used 12 vCPU-minutes.", "Of these, the runs added for a hybrid functional (methods run: HSE06) used 3.2 vCPU-minutes.", "Of these, the runs added for a study of the band edges with spin–orbit coupling (methods run: r²SCAN, r²SCAN+SOC) used 8.7 vCPU-minutes.", "A calculation may also rest on runs that weren't added for it."]}}